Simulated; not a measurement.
{"formula": "PrOs2B2", "space_group": "Fddd", "property": "phonon spectrum", "method": {"name": "harmonic phonons by finite displacements in r²SCAN", "program": "Our DFT code for the forces and phonopy 4.13 for the interpolation, with our own scripts for the force constants and sums", "known_error": "In our tests on crystals that r²SCAN makes metals without moments, the entropy at 298 K was typically 2% from the measured one and at worst 13% too low (13 crystals), the highest optical frequency at Γ, without any longitudinal shift, typically 4% and at worst 14% (14), and the zone's boundary wasn't tested."}, "notes": ["The force constants are from frozen waves at 5 distinct wavevectors, on a superlattice that is at least 11 Å across.", "The electrons are smeared by 0.15 eV, which weakens any anomaly that comes from the Fermi surface.", "The sums over the modes are given whether or not the crystal survives to each temperature, and leave out anharmonicity, thermal expansion and the electrons' part.", "The sums also lack the part of the 4f electrons that are held in the core.", "The k-points can move a metal's low modes far: in our tests a denser mesh raised one by half in one metal, and made a large imaginary one real in another.", "An instability that the Fermi surface causes between the calculated wavevectors could be missed, as could a weak one to a uniform strain.", "The Debye temperature is that of a Debye spectrum with the same mean frequency, and can lie far from the usual one, which rests on the sound waves.", "The dispersion's lines are in the reciprocal axes of the conventional cell, and run from Γ up to the wave that doubles the primitive cell. A point with * is interpolated, which is least sure for the lowest branches, and can make a real mode imaginary.", "Wavevectors q are in the reciprocal axes of the conventional cell.", "Our tests of these vibrations against measurement had no crystal with a partly filled 4f shell in the core.", "The values leave out spin–orbit coupling.", "The remaining notes are on the crystal's structure and ground state.", "Pr is calculated as trivalent, with its 4f electrons held in the core, so their moment and levels are left out. Its PAW file is pslibrary's, regenerated with an added f projector that was set by agreement with VASP.", "The ground state's values with spin–orbit coupling are our DFT code's without it, plus the changes that VASP finds in r²SCAN, since our DFT code can't add it with our PAW files that hold 4f electrons in the core."], "structure": {"origin_choice": 2, "cell": {"a": 6.591, "b": 9.169, "c": 10.071}, "sites": [["Pr", "8a", 0.125, 0.125, 0.125], ["Os", "16g", 0.125, 0.125, 0.4886], ["B", "16f", 0.125, 0.4414, 0.125]], "relaxed_in": "r²SCAN", "starting_structure": "a calculated one from the Materials Project"}, "values": {"has_imaginary_modes": false, "highest_frequency_cm-1": 786, "optical_frequencies_at_gamma_cm-1": [57, 81, 109, 112, 121, 130, 132, 133, 137, 148, 181, 187, 191, 200, 220, 371, 372, 400, 416, 515, 528, 544, 572, 699, 715, 719, 786], "frequencies_at_zone_boundary_cm-1": {"q = (1/2, 1/2, 1/2)": [49, 68, 73, 85, 95, 106, 115, 120, 128, 134, 138, 147, 149, 157, 167, 182, 199, 205, 368, 392, 405, 413, 525, 527, 544, 556, 699, 723, 736, 752], "q = (0, 0, 1)": [50, 50, 81, 81, 95, 95, 113, 113, 134, 134, 140, 140, 156, 156, 171, 171, 206, 206, 402, 402, 407, 407, 515, 515, 555, 555, 714, 714, 750, 750], "q = (0, 1, 0)": [60, 60, 76, 76, 88, 88, 119, 119, 133, 133, 138, 138, 146, 146, 184, 184, 207, 207, 358, 358, 412, 412, 523, 523, 556, 556, 698, 698, 745, 745], "q = (1, 0, 0)": [68, 68, 102, 102, 104, 104, 114, 114, 127, 127, 136, 136, 159, 159, 172, 172, 189, 189, 399, 399, 408, 408, 542, 542, 543, 543, 708, 708, 749, 749]}, "dispersion_cm-1": {"(ζ, 0, 0)": {"ζ = 0": [0, 0, 0, 57, 81, 109, 112, 121, 130, 132, 133, 137, 148, 181, 187, 191, 200, 220, 371, 372, 400, 415, 515, 528, 544, 572, 699, 715, 719, 786], "ζ = 1/2*": [58, 59, 86, 88, 93, 107, 113, 115, 128, 129, 134, 143, 153, 164, 168, 182, 194, 208, 377, 387, 405, 412, 531, 532, 536, 560, 690, 729, 736, 759], "ζ = 1": [68, 68, 102, 102, 104, 104, 114, 114, 127, 127, 136, 136, 159, 159, 172, 172, 189, 189, 399, 399, 408, 408, 542, 542, 543, 543, 708, 708, 749, 749]}, "(0, ζ, 0)": {"ζ = 0": [0, 0, 0, 57, 81, 109, 112, 121, 130, 132, 133, 137, 148, 181, 187, 191, 200, 220, 371, 372, 400, 415, 515, 528, 544, 572, 699, 715, 719, 786], "ζ = 1/2*": [26, 38, 73, 81, 96, 96, 115, 116, 123, 123, 126, 142, 149, 172, 178, 197, 197, 216, 363, 365, 406, 415, 516, 535, 537, 570, 693, 712, 725, 771], "ζ = 1": [60, 60, 76, 76, 88, 88, 119, 119, 133, 133, 138, 138, 146, 146, 184, 184, 207, 207, 358, 358, 412, 412, 523, 523, 556, 556, 698, 698, 745, 745]}, "(0, 0, ζ)": {"ζ = 0": [0, 0, 0, 57, 81, 109, 112, 121, 130, 132, 133, 137, 148, 181, 187, 191, 200, 220, 371, 372, 400, 415, 515, 528, 544, 572, 699, 715, 719, 786], "ζ = 1/2*": [27, 31, 57, 71, 91, 105, 110, 114, 125, 135, 137, 141, 151, 168, 184, 187, 196, 215, 383, 387, 406, 413, 513, 523, 547, 567, 714, 715, 717, 777], "ζ = 1": [50, 50, 81, 81, 95, 95, 113, 113, 134, 134, 140, 140, 156, 156, 171, 171, 206, 206, 402, 402, 407, 407, 515, 515, 555, 555, 714, 714, 750, 750]}}, "density_of_states": {"bin_width_cm-1": 40, "percent_of_modes": [1, 9, 16, 19, 11, 4, 0, 0, 0, 6, 7, 0, 1, 11, 1, 0, 0, 5, 7, 1]}, "mean_frequency_cm-1": 298, "mean_frequency_by_element_cm-1": {"Pr": 110, "Os": 148, "B": 543}, "debye_temperature_of_the_mean_frequency_K": 572, "widest_gap_cm-1": 139, "branch_groups": [{"branches": 18, "range_cm-1": [0, 219], "kinetic_energy_percent": {"Os": 65, "Pr": 33}}, {"branches": 4, "range_cm-1": [358, 416], "kinetic_energy_percent": {"B": 96}}, {"branches": 4, "range_cm-1": [513, 572], "kinetic_energy_percent": {"B": 98}}, {"branches": 4, "range_cm-1": [690, 786], "kinetic_energy_percent": {"B": 98}}], "zero_point_energy_meV_per_atom": 55.5, "vibrational_free_energy_meV_per_atom": {"50 K": 55, "100 K": 52, "200 K": 37, "298 K": 13, "600 K": -96, "1000 K": -298}, "vibrational_entropy_J_per_K_mol_atoms": {"50 K": 3.0, "100 K": 9.1, "200 K": 19.1, "298 K": 26.6, "600 K": 42.0, "1000 K": 54.3}, "isochoric_heat_capacity_J_per_K_mol_atoms": {"50 K": 6.0, "100 K": 11.7, "200 K": 17.2, "298 K": 20.2, "600 K": 23.4, "1000 K": 24.4}, "isochoric_specific_heat_at_298_K_J_per_g_K": 0.186, "mean_on_site_force_constant_N_per_m": {"Pr": 112, "Os": 316, "B": 203}, "rms_displacement_along_one_axis_at_298_K_Å": {"Pr": 0.08, "Os": 0.064, "B": 0.081}, "rms_displacement_along_one_axis_at_0_K_Å": {"Pr": 0.035, "Os": 0.028, "B": 0.058}, "rms_displacement_by_axis_at_298_K_Å": {"Pr": {"a": 0.082, "b": 0.067, "c": 0.089}, "Os": {"a": 0.062, "b": 0.068, "c": 0.061}, "B": {"a": 0.088, "b": 0.074, "c": 0.08}}}, "ground_state": {"method": "r²SCAN", "program": "our DFT code", "energy_above_hull_meV_per_atom": 0, "magnetic_order_without_4f_moments": "none"}, "notes_on_the_results": {"notes": ["The zone's boundary is listed only where a wave doubles the cell. The softest mode there has 91% of its kinetic energy on Os. Os moves furthest."]}, "run_times": {"this_property": ["Our DFT code, r²SCAN single point (10 atoms, 576 k-points): 31 s on 4 vCPUs (Intel Xeon).", "Our DFT code, r²SCAN single point, 40 runs: from 18 s (10 atoms, 576 k-points) to 2.9 min (20 atoms, 288 k-points) on 16 vCPUs, summing to 42 min.", "phonopy, phonon spectrum and thermal properties from given force constants (10 atoms): 2 s on 4 vCPUs (AMD EPYC).", "phonopy, phonon density of states from given force constants (10 atoms): 2 s on 4 vCPUs (AMD EPYC).", "phonopy, phonon dispersion from given force constants (10 atoms): 1 s on 4 vCPUs (AMD EPYC).", "Together these used 11 vCPU-hours."]}}